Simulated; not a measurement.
{"formula": "C4H22Cl3O10Pr", "space_group": "P-1", "property": "Bader charges", "method": {"name": "r²SCAN+rVV10, with Bader's analysis of the density", "program": "our DFT code", "known_error": "In our tests on ten compounds of lanthanides with 4f in the core, our DFT code's charge on the lanthanide was 0.03 to 0.08 e higher than VASP's, and no other element's differed by more."}, "notes": ["Sites are numbered by element in the order of the structure's list, and are given only where an element's atoms differ by 0.05 e or more.", "A Bader charge is not an oxidation state: in a salt it's usually smaller, and in an alloy it also counts how the atoms share the space.", "Our own script averages the atoms' charges, and gives any maximum of the density on a bond between two like atoms of a non-metal or metalloid to those atoms.", "The remaining notes are on the crystal's structure and ground state.", "Pr is calculated as trivalent, with its 4f electrons held in the core, so their moment and levels are left out. Its PAW file is pslibrary's, regenerated with an added f projector that was set by agreement with VASP.", "Pr's filled 4f level can really lie above the anions' bands, and narrow the gap greatly.", "The gap in r²SCAN+rVV10 is usually too narrow, unless a real 4f level lies inside it."], "values": {"mean_charges_e": {"Pr": 2.37, "H": 0.47, "C": 0.48, "O": -1.24, "Cl": -0.74}, "charges_of_unlike_sites_e": {"H1": 0.65, "H2": 0.61, "H3": 0.07, "H4": 0.62, "H5": 0.62, "H6": 0.65, "H7": 0.63, "H8": 0.61, "H9": 0.61, "H10": 0.05, "H11": 0.62, "H12": 0.04, "H13": 0.61, "H14": 0.06, "H15": 0.61, "H16": 0.04, "H17": 0.62, "H18": 0.61, "H19": 0.62, "H20": 0.07, "H21": 0.62, "H22": 0.65, "O1": -1.25, "O2": -1.26, "O3": -1.22, "O4": -1.25, "O5": -1.27, "O6": -1.19, "O7": -1.2, "O8": -1.24, "O9": -1.23, "O10": -1.26}, "mean_basin_volumes_Å3": {"Pr": 16.4, "H": 3.1, "C": 6.7, "O": 16.2, "Cl": 32.3}}, "structure": {"cell": {"a": 7.393, "b": 10.087, "c": 10.25, "alpha": 85.45, "beta": 85.3, "gamma": 79.24}, "sites": [["Pr", "2i", 0.2345, 0.2421, 0.2549], ["H", "2i", 0.0231, 0.2585, 0.5351], ["H", "2i", 0.0744, 0.8001, 0.2543], ["H", "2i", 0.0697, 0.431, 0.6291], ["H", "2i", 0.089, 0.5356, 0.8491], ["H", "2i", 0.0932, 0.5199, 0.1185], ["H", "2i", 0.1029, 0.9778, 0.3788], ["H", "2i", 0.1203, 0.1409, 0.6839], ["H", "2i", 0.0964, 0.2308, 0.9804], ["H", "2i", 0.1336, 0.7782, 0.8621], ["H", "2i", 0.129, 0, 0.0681], ["H", "2i", 0.1878, 0.8127, 0.7144], ["H", "2i", 0.2184, 0.0227, 0.9032], ["H", "2i", 0.2606, 0.9939, 0.464], ["H", "2i", 0.274, 0.5825, 0.4973], ["H", "2i", 0.3592, 0.2468, 0.7298], ["H", "2i", 0.3751, 0.4095, 0.5263], ["H", "2i", 0.3941, 0.504, 0.2992], ["H", "2i", 0.4162, 0.1662, 0.6041], ["H", "2i", 0.4353, 0.3537, 0.0072], ["H", "2i", 0.4345, 0.8708, 0.0577], ["H", "2i", 0.4714, 0.5925, 0.8816], ["H", "2i", 0.513, 0.9638, 0.2273], ["C", "2i", 0.08, 0.4453, 0.5219], ["C", "2i", 0.2331, 0.0427, 0.0048], ["C", "2i", 0.267, 0.479, 0.4764], ["C", "2i", 0.4224, 0.9808, 0.0475], ["O", "2i", 0.0113, 0.8438, 0.3325], ["O", "2i", 0.0448, 0.4359, 0.1402], ["O", "2i", 0.0674, 0.3216, 0.4658], ["O", "2i", 0.0824, 0.8099, 0.7778], ["O", "2i", 0.1684, 0.0455, 0.4083], ["O", "2i", 0.2119, 0.1851, 0.0192], ["O", "2i", 0.2905, 0.4627, 0.3381], ["O", "2i", 0.3551, 0.1605, 0.6924], ["O", "2i", 0.4337, 0.0323, 0.1722], ["O", "2i", 0.4524, 0.3425, 0.1011], ["Cl", "2i", 0.1631, 0.7121, 0.0775], ["Cl", "2i", 0.3676, 0.4339, 0.8033], ["Cl", "2i", 0.4404, 0.8307, 0.5874]], "relaxed_in": "r²SCAN+rVV10", "starting_structure": "a measured one from the Crystallography Open Database"}, "ground_state": {"method": "r²SCAN+rVV10", "program": "our DFT code", "energy_above_hull_meV_per_atom": 67, "magnetic_order_without_4f_moments": "none"}, "run_times": {"this_property": ["Our DFT code, r²SCAN+rVV10 single point with Bader charges (80 atoms, 60 k-points): 68 s on 16 vCPUs (AMD EPYC)."]}}